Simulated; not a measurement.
{"formula": "Li4Sc3NpSe8", "space_group": "R-3m", "property": "orbital make-up of the electronic states", "method": {"name": "r²SCAN, with Löwdin's projections of the states", "program": "our DFT code", "known_error": "In our tests on 61 crystals, our DFT code and VASP agreed within 0.05 eV on a centre and 1 point on a share nine times in ten, but another choice of orbitals often changes a share by 10 to 60% of itself, and typically moves a centre by 0.1 eV, or by 0.3 for an early metal's d and 0.7 for a metal's p."}, "notes": ["Our DFT code projects the states on free atoms' orbitals, made orthogonal by Löwdin's method, and our own script averages over energy, so counts and shares are approximate.", "A shell's centre is the mean energy of the middle 80% of its filled states, over all its element's atoms, and its marks are the means around their 10% and 90% points. Its count includes its share of the bonds, so a formally empty shell has one too.", "In reality the 5f states of Np are much changed by spin–orbit coupling and by correlation, which are left out, so their figures are only a rough guide.", "The shares of the highest filled and the lowest empty state are means over any states that are degenerate with them. Those within 0.3 eV can differ, since a flatter band nearby can outweigh that state.", "The rest of the states lies in shells that aren't named, such as most elements' outer s, or in no orbital, as between the atoms. Most metals' empty p shells aren't projected on, so their neighbours' counts and shares take in part of that weight.", "The d shells of Sc and Np are wide enough to take in part of the neighbours' states, so their weight in the filled states can be too high.", "These states are calculated without spin–orbit coupling, which would split Se 4p, and could mix or swap the make-up of the band edges.", "The remaining notes are on the crystal's structure and ground state.", "A partly filled 5f shell has several states in r²SCAN, and a calculation can end in one that is up to 0.1 eV per atom above the lowest, with another gap and another ranking of the magnetic orders.", "The ground state's moments on neptunium are the spins alone, without the orbital moments that spin–orbit coupling brings. The real moments on neptunium, and their order, may be quite different, or they may vanish.", "r²SCAN puts the filled 5f levels of neptunium too high and the empty ones too low, so the real gap may be much wider than r²SCAN's.", "The ground state's band edges weren't searched for again with spin–orbit coupling, so its gap with that may be too wide. The ground state's two gaps alone don't show whether spin–orbit coupling has inverted the bands.", "With spin–orbit coupling a gap in r²SCAN is usually too narrow, unless the bands are inverted, so it needn't be nearer the real one than the gap without.", "r²SCAN can choose the wrong magnetic order, or give one to a crystal that really has none."], "values": {"filled_shells": {"Sc 3d": {"electrons_per_atom": 1.6, "centre_eV": null, "lower_mark_eV": null, "upper_mark_eV": -1.9}, "Np 6d": {"electrons_per_atom": 2.1, "centre_eV": null, "lower_mark_eV": null, "upper_mark_eV": -2.3}, "Np 5f": {"electrons_per_atom": 4.2, "centre_eV": -0.59, "lower_mark_eV": -2.2, "upper_mark_eV": -0.2}, "Se 4p": {"electrons_per_atom": 4.9, "centre_eV": -3.1, "lower_mark_eV": -4.5, "upper_mark_eV": -1.8}}, "shares_within_0.3_eV_of_the_valence_band_top_percent": {"Np 5f": 71, "Se 4p": 19, "Sc 3d": 7, "Np 6d": 1, "the rest": 2}, "shares_within_0.3_eV_of_the_conduction_band_bottom_percent": {"Sc 3d": 73, "Np 6d": 11, "Se 4p": 8, "Np 5f": 1, "the rest": 7}, "shares_of_the_highest_filled_state_percent": {"Np 5f": 65, "Se 4p": 29, "Sc 3d": 5, "the rest": 1}, "shares_of_the_lowest_empty_state_percent": {"Sc 3d": 73, "Np 6d": 13, "Se 4p": 7, "the rest": 7}}, "structure": {"cell": {"a": 7.895, "c": 19.258}, "sites": [["Li", "3a", 0, 0, 0], ["Li", "9e", 0.5, 0, 0], ["Sc", "9d", 0.5, 0, 0.5], ["Np", "3b", 0, 0, 0.5], ["Se", "6c", 0, 0, 0.2463], ["Se", "18h", 0.1584, 0.8416, 0.0845]], "relaxed_in": "r²SCAN", "starting_structure": "a calculated one from the Alexandria database"}, "ground_state": {"method": "r²SCAN", "program": "our DFT code", "energy_above_hull_meV_per_atom": 22, "magnetic_order": "antiferromagnetic"}, "notes_on_the_results": {"notes": ["Part of Sc 3d lies far down, among the s bands, which pull its lower mark down to −8.7 eV, and can pull its centre too, which comes out at −3.24 eV, so neither is given as a value.", "Part of Np 6d lies far down, among the s bands, which pull its lower mark down to −13.2 eV, and can pull its centre too, which comes out at −4.81 eV, so neither is given as a value.", "Energies are from the valence-band top, and states are counted down to −12 eV, or −17 for Sc 3d, Np 6d and Se 4p. A shell may have gaps between its marks, so its centre is a mean and needn't be a level. Weight in a distant band can pull a mark far out, and the centre too."]}, "run_times": {"this_property": ["Our DFT code, r²SCAN single point with density of states (32 atoms, 48 k-points, 245-point k-mesh for the density of states, spin-polarised): 4.0 min on 16 vCPUs (Intel Xeon)."]}}